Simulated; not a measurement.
{"formula": "BiSbO4", "space_group": "C2/c", "property": "a first look at the phonon spectrum and its stability", "method": {"name": "harmonic phonons in a learned potential, starting from the crystal as relaxed in r²SCAN", "program": "the learned potential PET-OMAD", "settings": {"potential": "PET-OMAD"}, "run_in": "PET-OMAD", "by_quantity": ["standard entropy: PET-OMAD, harmonic, on a structure that the potential relaxed and DFT didn't, at 298 K", "heat capacity: PET-OMAD, harmonic, at constant volume, on a structure that the potential relaxed and DFT didn't, at 298 K", "highest phonon at Γ without LO–TO splitting: PET-OMAD, harmonic, on a structure that the potential relaxed and DFT didn't"], "in_general": "The potential, and not DFT, relaxes the crystal. Force constants come from moving each atom in a supercell. A potential has no electric fields or spins, so the LO–TO splitting is missing. In PET-MAD, 14 of 217 non-magnetic crystals known at room temperature have imaginary modes, and nine in ten of the stable ones' entropies lie within 8% of measured ones (CRC Handbook; Robie and Hemingway, 1995). The potential gives the forces, and no DFT is run. Our own scripts relax the crystal, and find the force constants and frequencies at the calculated wavevectors. phonopy interpolates, and the scripts sum over its modes."}, "notes": ["Dispersion: every mode's frequency in cm⁻¹ along three lines from Γ, in the reciprocal axes of the conventional cell, up to the wave that doubles the primitive cell. A point with * is interpolated. On a superlattice under 10 Å across, a low mode with * can be off by half or more, as one was in HfVGe."], "caution": "Some of these results are doubtful; see the notes after them.", "values": {"has_no_imaginary_phonon_by_a_learned_potential": true, "lowest_optical_phonon_at_Γ_(negative_if_imaginary)_by_a_learned_potential_in_cm⁻¹": 55, "highest_phonon_at_Γ_without_the_LO_shift_by_a_learned_potential_in_cm⁻¹": 722, "lowest_phonon_among_the_waves_that_double_the_cell_(negative_if_imaginary)_by_a_learned_potential_in_cm⁻¹": 31, "most_imaginary_phonon_(negative_or_0_if_there_is_none)_by_a_learned_potential_in_cm⁻¹": 0, "top_of_the_phonon_spectrum_by_a_learned_potential_in_cm⁻¹": 736, "mean_phonon_frequency_by_a_learned_potential_in_cm⁻¹": 333, "ratio_of_the_lowest_phonon_gap's_upper_edge_to_its_lower_(1_if_there_is_no_gap)_by_a_learned_potential": 1.05, "zero-point_energy_by_a_learned_potential_in_meV_per_atom": 61.9, "vibrational_entropy_at_298_K_by_a_learned_potential_in_J/(K·mol_of_atoms)": 22.2, "harmonic_heat_capacity_at_298_K_by_a_learned_potential_in_J/(K·mol_of_atoms)": 19.6}, "structure": {"cell": {"a": 12.056, "b": 4.917, "c": 5.507, "beta": 104.96}, "sites": [["Bi", "4e", 0, 0.2379, 0.25], ["Sb", "4c", 0.25, 0.25, 0], ["O", "8f", 0.0963, 0.0921, 0.9614], ["O", "8f", 0.1879, 0.4599, 0.6828]], "relaxed_in": "r²SCAN", "starting_structure": "a measured one from the Crystallography Open Database"}, "notes_on_the_results": {"notes": ["Harmonic phonons in the learned potential PET-OMAD, which learned PBEsol, from moving each atom in a supercell at least 9 Å across. The potential itself relaxed the crystal, to 13.04 Å³ per atom, and every value here is for that structure, which DFT didn't relax. The potential has no electric fields, so a polar insulator's LO–TO splitting is missing, and the top of its spectrum may be too low.", "Stability: no mode is imaginary at the wavevectors that were calculated. Between them the interpolation dips to 21i cm⁻¹ in a few modes, which is probably its own error.", "At Γ the optical modes are at 55, 73, 116, 135, 137, 149, 161, 179, 197, 203, 235, 236, 244, 254, 265, 298, 309, 366, 378, 384, 396, 404, 429, 453, 497, 542, 577, 586, 607, 634, 665, 696 and 722 cm⁻¹. The whole spectrum's top is 736 cm⁻¹.", "On the zone's boundary, where a wave doubles the cell, the lowest mode at each point is 31 cm⁻¹ at q = (1, 0, 0), 49 cm⁻¹ at q = (1/2, 1/2, 1/2), 54 cm⁻¹ at q = (0, 0, 1/2), 59 cm⁻¹ at q = (1/2, 1/2, 0) and 72 cm⁻¹ at q = (1, 0, 1/2). The softest has 79% of its kinetic energy on Bi and 13% on Sb. Bi moves furthest. Here q is in the reciprocal axes of the conventional cell.", "Branches, with each element's share of their kinetic energy: 20 from 0 to 323 cm⁻¹ (45% O, 30% Bi, 26% Sb); 8 from 341 to 511 cm⁻¹ (92% O); 4 from 538 to 627 cm⁻¹ (97% O); 4 from 634 to 736 cm⁻¹ (96% O). The widest gap between them spans 27 cm⁻¹. The lowest gap runs from 323 to 341 cm⁻¹, and the frequency of its upper edge is 1.05 times that of its lower edge.", "The mean frequency is 333 cm⁻¹. By element it is 103 for Bi, 225 for Sb and 417 for O. At 298 K the root-mean-square displacement along one axis, averaged over all directions, is 0.103 Å for Bi, 0.075 Å for Sb and 0.100 Å for O. No displacement here counts as a value, and each may be far off, since they rest on the longest waves, which the interpolation makes too soft.", "The zero-point energy is 61.9 meV per atom, and the vibrational free energy, with it, is 29 meV per atom at 298 K, −66 at 600 K and −249 at 1000 K. At 298 K the entropy is 22.2 and the heat capacity at constant volume 19.6 J/(K·mol of atoms), which is 78% of 3R. These leave out anharmonicity, thermal expansion and any part of the electrons or spins.", "Along (ζ, 0, 0), ζ = 0: 0 (×3), 55, 73, 116, 135, 137, 149, 161, 179, 197, 203, 235, 236, 244, 254, 265, 298, 309, 366, 378, 384, 396, 404, 429, 453, 497, 542, 577, 586, 607, 634, 665, 696, 722; ζ = 1/2*: 10, 27, 64, 72, 80, 110, 124, 130, 147, 177, 185, 187, 225, 225, 242, 256, 257, 269, 291, 294, 351, 379, 393, 402, 421, 455, 458, 491, 542, 571, 596, 610, 654, 675, 718, 719; ζ = 1: 31, 39, 75, 80, 97, 112, 115, 124, 141, 175, 182, 194, 217, 232, 262, 264, 265, 265, 275, 283, 341, 378, 410, 412, 421, 452, 485, 494, 540, 568, 603, 612, 685, 690, 715, 732.", "Along (0, ζ, 0), ζ = 0: as above; ζ = 1/2*: 50, 64, 73, 84, 118, 121, 132, 141, 152, 166, 185, 198, 206, 219, 236, 252, 252, 277, 298, 311, 359, 384, 385, 410, 418, 435, 452, 488, 560, 572, 572, 621, 656, 676, 716, 734; ζ = 1: 31, 39, 75, 80, 97, 112, 115, 124, 141, 175, 182, 194, 217, 232, 262, 264, 265, 265, 275, 283, 341, 378, 410, 412, 421, 452, 485, 494, 540, 568, 603, 612, 685, 690, 715, 732.", "Along (0, 0, ζ), ζ = 0: as above; ζ = 1/4*: 32, 39, 59, 62, 111, 127, 131, 132, 153, 170, 181, 199, 213, 221, 234, 250, 267, 270, 296, 305, 376, 376, 397, 401, 428, 434, 443, 510, 558, 575, 605, 621, 634, 659, 700, 731; ζ = 1/2: 54 (×2), 76 (×2), 125 (×2), 149 (×2), 156 (×2), 181 (×2), 214 (×2), 262 (×2), 263 (×2), 300 (×2), 375 (×2), 402 (×2), 434 (×2), 497 (×2), 575 (×2), 626 (×2), 646 (×2), 722 (×2)."], "on_the_method": {"caveats": ["Stability: no mode is imaginary at the wavevectors that were calculated. Between them the interpolation dips to 21i cm⁻¹ in a few modes, which is probably its own error."]}}, "run_times": {"this_calculation": ["The learned potential PET-OMAD, relaxation, and finite-displacement phonons in a supercell (96 atoms, 72 displacements): 41 s on 4 vCPUs (AMD EPYC).", "phonopy, phonon spectrum and thermal properties from given force constants (12 atoms): 3 s on 4 vCPUs (AMD EPYC).", "phonopy, phonon dispersion from given force constants (12 atoms): 2 s on 4 vCPUs (AMD EPYC).", "Together these used 3.1 vCPU-minutes."]}}